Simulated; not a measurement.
{"material": "MgB2", "space_group": "P6/mmm (191)", "method": "Plane-wave PAW DFT in our DFT code, on a perfect, fully ordered crystal, which may really be disordered, or stable only at another pressure or temperature. The main method, r²SCAN, relaxed it at 0 K within its space group, and searched its primitive cell for a lower electronic or magnetic state. Its Fermi surface is in r²SCAN, PBEsol, LAK (the meta-GGA of Lebeda, Aschebrock and Kümmel) and HSE06, all from that structure and any moments, with no further search. Spin–orbit coupling is left out unless it's named. The interpolated bands were cut into sheets at a row of energies, for a thermal mean at 295 K, and Chambers's formula was summed over the electrons' semiclassical orbits on them, without magnetic breakdown. Except in any section on phonons, the scattering isn't calculated. Every state is assumed to have either the same mean free path λ or the same relaxation time, whose size then cancels from the weak-field Hall coefficient.", "definitions": "The Hall tensor R is that of E = (R B) × J, and is negative for electrons. Its mean is a third of its trace. The Hall density is 1/|eR|, from that mean, and counts the carriers only for a single round pocket. ρλ is the resistivity times an equal path, and its mean is that of the mean conductivity. The Hall mobility is the size of the mean R over the mean resistivity, so in an anisotropic metal it mixes directions. It's left out where the anisotropy is extreme, or puts it above the mobility for every choice of axes. The ballistic conductance is per area of the named plane. x lies along a, y in the plane of a and b, and z at right angles to both.", "tests": "Our tests, as shares of a Hall tensor's largest component (or of 0.5e-10 m³/C, if that is more), for assumed scattering: in the main method, finer meshes and sheets moved about 4,000 metals' tensors at 0 K by a median 0.3%, about one in 100 by over 10%, and the worst by 56%. Our own sum over the triangles stands in for the orbits where the usual sheets failed, where ρλ differs over tenfold between directions, or where the tensors at 0 and 295 K lie very far apart. In PBEsol, VASP with BoltzTraP2 repeated 131 cells of up to 8 atoms within a median 2.5% for equal paths and 5% for equal times, though a tenth were over about 20% off, and the worst 73%. The finer settings moved the mean transverse magnetoresistance at 100 T nm by a median 0.3% of itself and up to 20%, where it's over 0.001%. HSE06's k-mesh is twice as coarse as the others', and neither it nor the phonons' meshes were tested.", "lab_check": "Our Hall coefficients missed their lab check, which was fixed beforehand for equal paths. In 15 nonmagnetic compounds at room temperature, two of them silicides and none an aluminide, the main method's differed from the measured ones by a median 59%, with one sign wrong, and 5 of 14 elements' signs were wrong too. For equal times the compounds' differed by 57%, with no sign wrong. With the phonons' own scattering they differed by 39%, with no sign wrong, in the 14 that gave a value. Most of the measurements are of films or were read off figures, and three doubtful ones were left out. Other studies of three of our worst misses, which we looked for only afterwards, differ from those used by up to tenfold and lie nearer to ours, so these figures may overstate our errors up to twofold.", "series": ["Crystals in P6/mmm with 2 B and 1 X in the primitive cell: Hall coefficients"], "with_the_phonons'_scattering": {"method": "The linearised Boltzmann equation was solved at 295 K, at each functional's own 0 K lattice and without spin–orbit coupling, with harmonic phonons and their couplings from density-functional perturbation theory. It leaves out thermal expansion, anharmonicity, defects and all other scattering. The mean free path is ρλ over the resistivity, averaged over three axes.", "doubts": ["Some of these results are doubtful; see the notes after them."], "by_method": {"r²SCAN": {"Hall_coefficient_1e-10_m3_C": {"field along a": -0.458, "field along c": 1.69, "mean": 0.258}, "resistivity_uohm_cm": {"along a": 6.38, "along c": 6.02, "mean": 6.26}, "mean_free_path_nm": 15.1, "Hall_mobility_cm2_V_s": 4.1, "cell_lengths_A": [3.068, 3.068, 3.511]}, "PBEsol": {"Hall_coefficient_1e-10_m3_C": {"field along a": -0.397, "field along c": 1.61, "mean": 0.272}, "resistivity_uohm_cm": {"along a": 5.75, "along c": 5.35, "mean": 5.61}, "mean_free_path_nm": 16.2, "Hall_mobility_cm2_V_s": 4.8, "cell_lengths_A": [3.064, 3.064, 3.498]}, "RPBE": {"Hall_coefficient_1e-10_m3_C": {"field along a": -0.477, "field along c": 1.7, "mean": 0.249}, "resistivity_uohm_cm": {"along a": 6.69, "along c": 6.29, "mean": 6.55}, "mean_free_path_nm": 14.5, "Hall_mobility_cm2_V_s": 3.8, "cell_lengths_A": [3.095, 3.095, 3.56]}}, "the_resistivity's_lab_check": "This method missed its lab check. At room temperature the main method differed from the measured phonon-limited resistivities of 10 compounds by a factor of 1.6 on average (7 too low). Studies of one compound can differ by 70%. It differed from 16 less certain values, most of which include defects' resistance, by a factor of 1.9 on average (15 too low).", "notes_on_the_results": {"doubts": ["In PBEsol the program warned that its phonons hadn't converged with their meshes."]}}, "Hall_coefficient_at_295_K_for_assumed_scattering_1e-10_m3_C": {"r²SCAN": {"equal_mean_free_paths": {"field along a": 0.014, "field along c": 2.86, "mean": 0.962}, "equal_relaxation_times": {"field along a": -0.696, "field along c": 2.26, "mean": 0.288}}, "PBEsol": {"equal_mean_free_paths": {"field along a": 0.009, "field along c": 2.71, "mean": 0.91}, "equal_relaxation_times": {"field along a": -0.681, "field along c": 2.09, "mean": 0.242}}, "LAK": {"equal_mean_free_paths": {"field along a": 0.004, "field along c": 2.96, "mean": 0.989}, "equal_relaxation_times": {"field along a": -0.655, "field along c": 2.23, "mean": 0.307}}, "HSE06": {"equal_mean_free_paths": {"field along a": -0.015, "field along c": 3.31, "mean": 1.09}, "equal_relaxation_times": {"field along a": -0.528, "field along c": 2.15, "mean": 0.366}}}, "its_mean_for_equal_paths": {"sign": "All 4 methods with a value have it positive, though they share that assumption.", "range_across_methods_1e-10_m3_C": 0.18, "as_percent_of_their_mean_size": 18.0}, "from_that_mean": {"r²SCAN": {"sign": "as of holes", "Hall_density_1e22_per_cm3": 6.49, "Hall_density_per_atom": 0.619, "Hall_mobility_for_each_nm_of_path_cm2_V_s": 1.04}, "PBEsol": {"sign": "as of holes", "Hall_density_1e22_per_cm3": 6.86, "Hall_density_per_atom": 0.654, "Hall_mobility_for_each_nm_of_path_cm2_V_s": 1.01}, "LAK": {"sign": "as of holes", "Hall_density_1e22_per_cm3": 6.31, "Hall_density_per_atom": 0.602, "Hall_mobility_for_each_nm_of_path_cm2_V_s": 1.05}, "HSE06": {"sign": "as of holes", "Hall_density_1e22_per_cm3": 5.71, "Hall_density_per_atom": 0.545, "Hall_mobility_for_each_nm_of_path_cm2_V_s": 1.12}}, "by_band_in_r²SCAN_for_equal_paths": {"about": "The bands near the Fermi level, upwards in energy, but for those with next to no part. Two that a screw axis sticks together on a face of the zone count as one.", "bands": [{"percent_of_the_conductivity": 13.2, "part_of_the_mean_Hall_coefficient_1e-10_m3_C": 0.421}, {"percent_of_the_conductivity": 44.9, "part_of_the_mean_Hall_coefficient_1e-10_m3_C": 1.4}, {"percent_of_the_conductivity": 41.9, "part_of_the_mean_Hall_coefficient_1e-10_m3_C": -0.861}]}, "magnetoresistance": {"about": "The rise of the resistivity in a field, in % and to no finer than 0.001, for equal paths. It depends only on the field times the path. A mean is over fields and currents along x, y and z. These values have no lab check.", "transverse_mean": {"r²SCAN": {"100 T nm": 0.23, "1000 T nm": 14.0}, "PBEsol": {"100 T nm": 0.22, "1000 T nm": 13.0}, "LAK": {"100 T nm": 0.23, "1000 T nm": 14.0}, "HSE06": {"100 T nm": 0.24, "1000 T nm": 15.0}}, "longitudinal_mean": {"r²SCAN": {"100 T nm": 0.065, "1000 T nm": 3.9}, "PBEsol": {"100 T nm": 0.062, "1000 T nm": 3.7}, "LAK": {"100 T nm": 0.066, "1000 T nm": 4.0}, "HSE06": {"100 T nm": 0.07, "1000 T nm": 4.3}}, "in_r²SCAN_at_100_T_nm": {"field along x": {"current along x": 0.095, "current along y": 0.24, "current along z": 0.25}, "field along y": {"current along x": 0.24, "current along y": 0.094, "current along z": 0.25}, "field along z": {"current along x": 0.2, "current along y": 0.2, "current along z": 0.007}}}, "Fermi_surface": {"r²SCAN": {"rho_lambda_1e-16_ohm_m2": {"along a": 8.61, "along c": 11.1, "mean": 9.29}, "mean_speed_1e5_m_s": 9.58, "ballistic_conductance_1e15_S_m2": {"(0001)": 0.685, "(10-10)": 0.837, "(11-20)": 0.84, "(10-11)": 0.803}}, "PBEsol": {"rho_lambda_1e-16_ohm_m2": {"along a": 8.39, "along c": 10.6, "mean": 9.01}, "mean_speed_1e5_m_s": 9.26, "ballistic_conductance_1e15_S_m2": {"(0001)": 0.712, "(10-10)": 0.861, "(11-20)": 0.862, "(10-11)": 0.829}}, "LAK": {"rho_lambda_1e-16_ohm_m2": {"along a": 8.79, "along c": 10.9, "mean": 9.4}, "mean_speed_1e5_m_s": 9.68, "ballistic_conductance_1e15_S_m2": {"(0001)": 0.692, "(10-10)": 0.823, "(11-20)": 0.825, "(10-11)": 0.795}}, "HSE06": {"rho_lambda_1e-16_ohm_m2": {"along a": 9.38, "along c": 10.6, "mean": 9.76}, "mean_speed_1e5_m_s": 10.3, "ballistic_conductance_1e15_S_m2": {"(0001)": 0.705, "(10-10)": 0.783, "(11-20)": 0.781, "(10-11)": 0.766}}}, "at_0_K": {"Hall_coefficient_1e-10_m3_C": {"r²SCAN": {"equal_mean_free_paths": {"field along a": 0.014, "field along c": 2.85, "mean": 0.96}, "equal_relaxation_times": {"field along a": -0.694, "field along c": 2.26, "mean": 0.29}}}, "largest_change_of_a_component_with_finer_meshes_and_sheets_in_r²SCAN": {"equal_mean_free_paths": {"1e-10_m3_C": 0.001, "percent_of_the_largest_component": 0.0}, "equal_relaxation_times": {"1e-10_m3_C": 0.002, "percent_of_the_largest_component": 0.1}}}, "copper_calculated_likewise": {"Hall_coefficient_at_295_K_1e-10_m3_C": {"with_the_phonons'_scattering": {"r²SCAN": -0.399, "PBEsol": -0.389, "RPBE": -0.477}, "equal_mean_free_paths": {"r²SCAN": -0.357, "PBEsol": -0.358, "LAK": -0.35, "HSE06": -0.375}, "equal_relaxation_times": {"r²SCAN": -0.452, "PBEsol": -0.453, "LAK": -0.444, "HSE06": -0.472}}, "transverse_magnetoresistance_at_100_T_nm_percent": {"r²SCAN": 0.027, "PBEsol": 0.027, "LAK": 0.027, "HSE06": 0.028}}, "structure_in_r²SCAN": {"conventional_cell": {"lengths_A": [3.0684, 3.0684, 3.5112], "angles_deg": [90.0, 90.0, 120.0]}, "primitive_vectors_A": [[3.0684, 0.0, 0.0], [-1.5342, 2.6573, 0.0], [0.0, 0.0, 3.5112]], "fractional_sites": [["Mg", 0.0, 0.0, 0.0], ["B", 0.3333, 0.6667, 0.5], ["B", 0.6667, 0.3333, 0.5]]}, "run_times": ["r²SCAN relaxation of the crystal, with a search for lower electronic states, in our DFT code (3 atoms): 21 s on 16 vCPUs (AMD EPYC).", "r²SCAN Fermi sheets at 295 K, with their orbits in a magnetic field, in our DFT code (3 atoms): 467 s on 16 vCPUs (Intel Xeon).", "r²SCAN Fermi sheets at 0 K, with their orbits in a magnetic field, in our DFT code, 2 runs (3 atoms): 17 to 99 s each on 16 vCPUs (AMD EPYC, Intel Xeon).", "PBEsol Fermi sheets at 295 K, with their orbits in a magnetic field, in our DFT code (3 atoms): 143 s on 16 vCPUs (Intel Xeon).", "LAK Fermi sheets at 295 K, with their orbits in a magnetic field, in our DFT code (3 atoms): 76 s on 16 vCPUs (AMD EPYC).", "HSE06 Fermi sheets at 295 K, with their orbits in a magnetic field, in our DFT code (3 atoms): 107 s on 16 vCPUs (AMD EPYC).", "r²SCAN phonons and their Hall coefficient, in our DFT code (3 atoms): 209 s on 32 vCPUs (AMD EPYC).", "PBEsol relaxation of the crystal, with a search for lower electronic states, in our DFT code (3 atoms): 36 s on 32 vCPUs (Intel Xeon).", "PBEsol phonons and their Hall coefficient, in our DFT code (3 atoms): 317 s on 32 vCPUs (Intel Xeon).", "RPBE relaxation of the crystal, with a search for lower electronic states, in our DFT code (3 atoms): 66 s on 32 vCPUs (Intel Xeon).", "RPBE phonons and their Hall coefficient, in our DFT code (3 atoms): 291 s on 32 vCPUs (Intel Xeon)."]}